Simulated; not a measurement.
{"formula": "Ba4Y2Cu6O13", "space_group": "Pmmm", "property": "magnetic ground state among collinear orders", "method": {"name": "r²SCAN", "program": "dft", "known_error": "On oxides and halides that come out as metals without a U in our tests, it told rightly whether a magnet has a net moment or is an antiferromagnet in 25 of 44, and gave moments to 32 of 38 that have no magnetic order. Its competing phases and elements may have used one too. Put on one zero, their energies agreed within 0.13 meV per atom in nine of ten, but about one magnetic run in fifty ended in another state."}, "notes": ["The moments are spins alone, and a site's is that within a sphere whose radius is about 0.4 of its atom's shortest bond.", "A label such as Cu2 counts that element's sites, in the structure's order.", "r²SCAN binds monovalent Cu in oxides too weakly against divalent Cu and the metal, by about 0.1 eV for each Cu atom in our test against measurement. So it makes Cu₂O unstable against CuO and Cu, though the real one is stable.", "Without a U, r²SCAN can turn an insulating oxide or halide with moments into a metal.", "r²SCAN can give a metal moments that are too large, or that the real one lacks, and can choose the wrong order."], "caution": "Some of these results are doubtful; see the notes after them.", "structure": {"cell": {"a": 3.867, "b": 7.659, "c": 11.747}, "sites": [["Ba", "4u", 0, 0.2436, 0.3119], ["Y", "2m", 0, 0.251, 0], ["Cu", "1d", 0.5, 0, 0.5], ["Cu", "1h", 0.5, 0.5, 0.5], ["Cu", "2s", 0.5, 0, 0.1399], ["Cu", "2t", 0.5, 0.5, 0.1404], ["O", "1c", 0, 0, 0.5], ["O", "2q", 0, 0, 0.122], ["O", "2r", 0, 0.5, 0.1218], ["O", "2s", 0.5, 0, 0.3413], ["O", "2t", 0.5, 0.5, 0.3491], ["O", "4v", 0.5, 0.2501, 0.1215]], "relaxed_in": "r²SCAN", "starting_structure": "a calculated one from the Materials Project"}, "values": {"magnetic_order": "antiferromagnetic", "kind_of_order_is_decided_in_this_method": true, "net_moment_μB_per_formula_unit": 0.0, "site_moments_μB": {"Cu2": [0.08, -0.08], "Cu3": [0.47, -0.47], "Cu4": [0.47, -0.47], "O5": [0.04, -0.04]}, "list_of_orders": [{"order": "the ground state's order (spins opposed in all of the Cu3–Cu4 pairs at 3.82 Å, all of the Cu3–Cu3 pairs at 3.86 Å and all of the Cu4–Cu4 pairs at 3.86 Å)", "energy_meV_per_magnetic_atom": -34}, {"order": "parallel spins (no moment on Cu)", "energy_meV_per_magnetic_atom": 0}]}, "ground_state": {"method": "r²SCAN", "program": "dft", "energy_above_hull_meV_per_atom": 4}, "notes_on_the_results": {"notes": ["By their coarse meshes of k-points, the list's energies can be several meV off.", "Learned potentials relaxed some other structures of this formula and put them higher, and DFT didn't calculate them, so one may still be lower.", "Spins are parallel out to 3.30 Å, and opposed in all of the Cu3–Cu4 pairs at 3.83 Å and in all of the Cu3–Cu3 pairs at 3.87 Å. The spins form alternating (120) layers, 2.7 Å apart. The pairs that O bridges at over 140° are Cu–O–Cu at 3.83 Å (167°) and 3.87 Å (167 to 168°), all opposed.", "This is the lowest state found from 12 collinear starts. The list's distances and energies, per magnetic atom, are from rougher runs with fewer k-points, on the structure relaxed from parallel spins. With the two compared states relaxed and with the full k-points, this state lies 40 meV per magnetic atom below the state without moments. The atoms that count as magnetic here are 2/3 of the Cu."]}}